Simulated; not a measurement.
{"formula": "LaRu2In2B", "space_group": "P4/mmm", "property": "optical response and colour of a metal", "method": {"name": "r²SCAN", "program": "dft", "known_error": "In our tests on 21 metals, its reflectance near 633 nm missed the measured one by 4 percentage points in the median, but by 19 to 28 in copper, TiN and AuAl₂, and in an earlier test by 38 in VN."}, "notes": ["The spectrum is that of independent particles, without local fields or spin–orbit coupling. The free electrons' damping isn't calculated, but taken as 0.1 eV. The transitions between bands are smeared by 0.1 eV, and their lifetimes, which would smooth peaks and dips, are left out.", "A reflectance is a flat surface's at normal incidence, and the colour is that of its mirror reflection in daylight. They and ε are means over polarisations. The film is free-standing and has that mean ε, and the sunlight is AM1.5G. The sphere is far smaller than the wavelength, and a value for a range is a mean over photon energy. The dip is the lowest clear local minimum from 390 to 750 nm, and its place is only rough.", "r²SCAN misplaces the f levels of La, so the transitions from or to them are unreliable.", "The lowest plasmon is taken as the first energy at which ε₁ rises through zero with an ε₂ under 2, or under 5 if that zero is sharp. The strongest peak of energy loss can lie far higher. Over 8 eV ε₁ often grazes zero, so the plasmon can be many eV wide, and another zero could have counted. Its energy hasn't been tested against measurement."], "structure": {"cell": {"a": 4.307, "c": 6.056}, "sites": [["La", "1a", 0, 0, 0], ["Ru", "2e", 0, 0.5, 0.5], ["In", "2h", 0.5, 0.5, 0.2343], ["B", "1b", 0, 0, 0.5]], "relaxed_in": "r²SCAN", "starting_structure": "a calculated one from the Alexandria database"}, "values": {"unscreened_plasma_energy_of_free_electrons_eV": 2.62, "least_unscreened_plasma_energy_over_polarisations_eV": 2.44, "polarisation_of_plasmon_and_onset": "along c", "lowest_plasmon_eV": 8.68, "interband_onset_eV": null, "reflectance_percent": {"450 nm": 46, "550 nm": 42, "633 nm": 45, "650 nm": 47}, "permittivity_at_633_nm": {"ε1": 3.3, "ε2": 14}, "dip_in_reflectance": {"wavelength_nm": 570, "reflectance_percent": 41}, "interband_ε2": {"0.5 eV": 52, "0.75 eV": 33, "1 eV": 30, "1.25 eV": 22, "1.5 eV": 16, "2 eV": 14, "3 eV": 13, "5 eV": 7.6}, "colour_CIELAB": {"L*": 71, "a*": 2, "b*": -3, "C*": 4}, "sunlight_absorbed_by_an_opaque_piece_percent": 51, "daylight_through_a_10_nm_film_percent": 31, "width_of_hyperbolic_range_eV": 0.0, "absorption_of_a_small_sphere_in_water_um2_per_um3": {"400 to 700 nm": 14, "700 to 1350 nm": 6.3}, "mean_interband_ε2_from_800_to_2500_nm": 28}, "ground_state": {"method": "r²SCAN", "program": "dft", "energy_above_hull_meV_per_atom": 37, "magnetic_order": "none"}, "notes_on_the_results": {"notes": ["The free electrons' plasma energy is 2.62 eV (2.4 across c and 3.0 along c). The plasmon is given for light polarised along c, where the crystal conducts best. That polarisation's ε₁ first rises through zero at 0.34 eV, but with an ε₂ of 70 that is too damped to count as a plasmon. The lowest zero that is sharp, or has little loss, is the plasmon at 8.68 eV.", "Up to 8 eV, the mean ε₂ of the transitions between bands has a local peak of 54 at 0.5 eV. For light polarised along c, the ε₂ of the transitions between bands is already over 1 at 0.3 eV, the lowest energy that is looked at, so no onset is given. A clear window, in which it stays under 1 just above the plasmon, is looked for only where the plasmon lies under 5 eV.", "At 633 nm, depending on the polarisation, it reflects 44% across c and 47% along c, a contrast of 3 points.", "The absorption of a small sphere of it in water has no strong, clear peak between 0.5 and 5 eV, but rises to 58 μm² per μm³ by 5 eV. The sphere's plasmon needs ε₁ near −3.5 and a small ε₂.", "From 4.71 eV to 5.50 eV, ε₁ is negative for one polarisation and positive for another, and that is the widest of several such stretches. But to count as hyperbolic it has to be larger in size than ε₂ in both, and no such range is 0.05 eV wide. Within that stretch it comes nearest at 5.16 eV, where ε is 1.5 + 7.5i across c and −2.0 + 6.8i along c."]}, "run_times": {"this_property": ["r²SCAN single point with independent-particle optics (6 atoms, 490 k-points, 245-point k-mesh for the optics, 93 bands, k·p interpolation between the k-points): 48 s on 4 vCPUs (AMD EPYC)."]}}